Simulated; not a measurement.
{"material": "amorphous Si₆₂Y₂₆B₁₂ oxide", "family": "silicate glasses and oxynitrides", "design": {"base": "Si", "second": "B", "second_percent": 12, "third": "Y", "third_percent": 26, "fourth": null, "fourth_percent": 0, "nitrogen": 0}, "nominal_atomic_percent": {"B": 4.27, "O": 64.41, "Si": 22.06, "Y": 9.25}, "method": "One cell of this glass, which learned potentials quenched from the melt and DFT then relaxed. One cell's values scatter about the glass's. Springs kept the hot anions from pairing. So fast a quench leaves more disorder than a real glass has, and the composition may really crystallise or unmix. VASP then calculated the cells in r²SCAN+rVV10 at one k-point, without spin. A cell counts as relaxed if no force is over 0.15 eV/Å. A learned potential proposes how the ions follow a strain or a field, and directions in which it slides are pinned. That can leave one cell's modulus a fifth too high. The moduli are Voigt's averages, an upper bound. Neighbours are counted within 1.32 times the cation's usual distance to its three nearest anions, and their means are over the cations. The mean bond length averages each kind of bond's median. The formation energy is from the elements' crystals and molecules, whose runs had their own cutoff and k-meshes, with no correction. The electrons' responses are plain r²SCAN's. The spectrum is of independent electrons on a finer mesh, with the empty bands raised by HSE06's shift. Tauc's line is fitted where α is 30,000 to 200,000 per cm, and no gap is given where it ends well below the cells' lowest transitions. The index is at 633 nm, from ε∞ in a finite field, with that spectrum's dispersion.", "check_against_measurements": {"summary": "Against measurements on dense films and bulk glasses of oxides and oxynitrides, this method's mean error, and its root-mean-square error in a change, were: density 1% low and 5% (45 cases); Young's modulus 18% low and 21% (29 cases); index 1% high and 3% (34 cases); dielectric constant κ 3% low and 37% (76 cases); Tauc gap 13% low and 23% (31 cases, and 1 with no value). Over amorphous materials of all sorts, they were 1% high and 2% for 50 bond lengths, and 1% high and 13% for 53 coordination numbers. No formation energy or thermal conductivity was compared.", "properties": {"density": {"bar": "met", "least_change_taken_as_resolved": "12%"}, "Young's modulus": {"bar": "missed, with an error in a change of 21% (23% among films), against a bar of 11% and 64% for predicting no change", "least_change_taken_as_resolved": "26%"}, "refractive index": {"bar": "missed, with an error in a change of 4.1% among films, against a bar of 3.5% and 19% for predicting no change", "least_change_taken_as_resolved": "7%"}, "dielectric constant κ": {"bar": "missed, with an error in a change of 37% (45% among films), against a bar of 15% and 90% for predicting no change", "least_change_taken_as_resolved": "57%"}, "Tauc gap": {"bar": "missed, with an error in a change of 23%, against a bar of 9% and 39% for predicting no change", "least_change_taken_as_resolved": "26%"}, "mean bond length": {"bar": "missed, with an error in a change of 2.7% among films, against a bar of 2% and 22% for predicting no change", "least_change_taken_as_resolved": "4%"}, "mean coordination number": {"bar": "missed, with an error in a change of 13% (15% among films), against a bar of 10% and 69% for predicting no change", "least_change_taken_as_resolved": "17%"}}}, "atoms_in_the_cell": {"B": 5, "O": 65, "Si": 22, "Y": 9}, "density_g_per_cm3": 3.001, "youngs_modulus_gpa": 58.974, "mean_coordination": 4.528, "mean_bond_length_angstrom": 1.857, "formation_energy_ev_per_atom": -3.108, "static_dielectric_constant": 6.936, "refractive_index": 1.606, "tauc_gap_ev": 6.465, "bulk_modulus_gpa": 34.606, "shear_modulus_gpa": 24.25, "electronic_dielectric_constant": 2.54, "hse06_gap_between_levels_at_gamma_ev": 5.464, "failures": [], "structure_from_the_learned_potential": {"cubic_cell_side_angstrom": 11.245, "positions_angstrom": {"B": [[9.251, 1.364, 8.497], [0.804, 11.207, 4.368], [10.912, 3.141, 9.249], [6.291, 3.245, 3.406], [9.408, 5.03, 9.56]], "O": [[5.824, 2.171, 2.777], [8.426, 5.845, 1.242], [1.458, 1.09, 3.887], [4.469, 3.656, 6.971], [6.409, 2.477, 10.72], [3.667, 1.765, 4.939], [6.436, 5.527, 7.351], [0.786, 2.606, 9.902], [8.424, 9.296, 2.998], [0.565, 10.167, 3.518], [8.638, 4.035, 10.266], [3.816, 11.126, 3.026], [10.796, 4.475, 9.492], [6.903, 8.486, 0.961], [8.824, 0.739, 7.368], [6.865, 6.818, 3.093], [1.955, 0.181, 9.997], [11.033, 5.972, 0.791], [1.546, 10.211, 1.139], [8.37, 4.331, 5.904], [3.75, 5.214, 3.356], [9.394, 6.379, 10.128], [6.26, 4.969, 9.888], [10.838, 5.46, 5.768], [3.02, 2.399, 2.445], [2.345, 7.885, 8.501], [8.591, 6.946, 5.907], [2.546, 2.086, 7.999], [3.49, 6.895, 6.028], [2.279, 6.203, 1.2], [6.914, 7.509, 9.019], [9.085, 5.511, 3.733], [11.169, 7.34, 8.291], [0.488, 9.872, 7.899], [2.404, 4.696, 8.525], [4.468, 6.57, 8.942], [6.946, 4.229, 2.643], [0.823, 5.268, 3.132], [3.979, 9.517, 5.144], [10.161, 2.397, 8.398], [0.452, 11.08, 5.65], [5.437, 9.025, 3.026], [1.012, 8.361, 5.83], [8.891, 5.345, 8.213], [2.817, 8.759, 2.902], [7.461, 9.51, 7.239], [9.761, 9.277, 6.196], [4.416, 9.04, 10.042], [0.525, 7.894, 2.322], [8.759, 9.599, 9.542], [7.279, 3.217, 8.197], [3.15, 2.498, 10.545], [2.139, 4.17, 6.06], [6.039, 3.516, 4.74], [5.834, 7.628, 5.469], [7.001, 0.16, 5.488], [4.788, 6.934, 1.518], [10.761, 11.051, 10.888], [3.994, 4.551, 0.714], [4.604, 8.815, 7.551], [8.814, 0.977, 9.745], [0.897, 8.939, 10.303], [9.497, 8.218, 0.784], [8.369, 10.627, 0.626], [6.211, 0.365, 7.974]], "Si": [[0.868, 8.551, 8.745], [7.785, 4.527, 7.374], [8.345, 9.198, 1.426], [9.211, 10.825, 10.483], [2.151, 1.72, 9.546], [3.095, 1.224, 3.55], [3.768, 5.721, 1.805], [0.089, 9.588, 6.29], [4.445, 8.222, 6.03], [9.323, 5.603, 5.35], [7.141, 3.574, 9.864], [7.451, 11.141, 7.012], [9.574, 6.642, 0.445], [5.993, 7.807, 2.11], [7.858, 5.55, 2.704], [0.821, 6.354, 1.984], [6.037, 6.179, 8.865], [0.994, 10.44, 10.89], [1.344, 9.268, 2.446], [2.91, 3.619, 7.402], [3.908, 8.107, 8.872], [4.027, 9.608, 3.535]], "Y": [[4.818, 2.544, 0.893], [2.018, 3.783, 3.961], [6.367, 9.68, 9.238], [8.989, 7.829, 8.038], [5.075, 5.419, 5.433], [2.087, 4.51, 10.598], [5.465, 1.794, 6.067], [7.839, 8.867, 5.013], [1.292, 6.393, 6.673]]}}, "structure_relaxed_by_dft": {"cubic_cell_side_angstrom": 11.16, "positions_angstrom": {"B": [[9.247, 1.35, 8.322], [0.838, 0.069, 4.464], [10.808, 3.107, 9.142], [6.209, 3.28, 3.435], [9.298, 4.961, 9.447]], "O": [[5.803, 2.199, 2.778], [8.396, 5.797, 1.181], [1.477, 1.241, 4.069], [4.518, 3.575, 7.169], [6.279, 2.391, 10.605], [3.799, 1.592, 5.132], [6.428, 5.443, 7.19], [0.689, 2.513, 9.857], [8.367, 9.364, 2.935], [0.654, 10.222, 3.559], [8.527, 3.948, 10.132], [3.72, 11.128, 3.023], [10.703, 4.435, 9.445], [6.815, 8.507, 0.889], [8.847, 0.64, 7.238], [6.996, 6.943, 3.052], [1.941, 0.117, 9.918], [11.005, 6.141, 0.559], [1.551, 10.128, 1.168], [8.466, 4.162, 5.8], [3.544, 5.273, 3.406], [9.209, 6.334, 9.972], [6.152, 4.842, 9.729], [10.988, 5.155, 5.455], [3.028, 2.547, 2.673], [2.311, 7.852, 8.423], [8.765, 6.78, 5.799], [2.465, 2.058, 7.961], [3.399, 6.936, 6.014], [2.292, 6.357, 1.154], [6.849, 7.381, 8.933], [9.073, 5.372, 3.613], [11.082, 7.187, 8.239], [0.339, 9.745, 7.906], [2.293, 4.644, 8.498], [4.405, 6.465, 8.754], [6.751, 4.351, 2.667], [0.694, 5.117, 2.75], [4.011, 9.514, 5.14], [10.108, 2.425, 8.192], [0.445, 11.04, 5.727], [5.424, 9.047, 2.994], [0.938, 8.302, 5.804], [8.854, 5.229, 8.074], [2.822, 8.708, 2.946], [7.386, 9.297, 7.151], [9.619, 9.245, 6.073], [4.385, 8.884, 10.021], [0.479, 7.881, 2.414], [8.712, 9.527, 9.424], [7.22, 3.107, 8.036], [3.038, 2.478, 10.535], [2.421, 4.24, 5.996], [5.998, 3.514, 4.785], [5.771, 7.493, 5.398], [6.969, 0.083, 5.442], [4.825, 6.841, 1.588], [10.675, 10.94, 10.844], [3.85, 4.527, 0.776], [4.601, 8.771, 7.519], [8.832, 1.022, 9.594], [0.865, 8.799, 10.281], [9.383, 8.229, 0.73], [8.235, 10.64, 0.536], [6.3, 0.283, 7.967]], "Si": [[0.814, 8.433, 8.719], [7.757, 4.422, 7.21], [8.249, 9.234, 1.371], [9.146, 10.777, 10.346], [2.083, 1.675, 9.511], [3.14, 1.321, 3.717], [3.683, 5.727, 1.851], [0.019, 9.534, 6.27], [4.444, 8.188, 5.989], [9.412, 5.41, 5.207], [7.039, 3.454, 9.721], [7.479, 10.923, 6.932], [9.466, 6.666, 0.347], [5.975, 7.819, 2.092], [7.81, 5.555, 2.651], [0.798, 6.41, 1.846], [5.974, 6.059, 8.709], [0.984, 10.313, 10.841], [1.352, 9.239, 2.511], [2.933, 3.576, 7.435], [3.876, 8.017, 8.8], [4.016, 9.622, 3.532]], "Y": [[4.725, 2.539, 0.936], [1.647, 3.804, 4.016], [6.331, 9.543, 9.215], [8.9, 7.701, 7.939], [4.763, 5.253, 5.453], [1.935, 4.506, 10.58], [5.584, 1.772, 6.219], [7.775, 8.678, 4.885], [1.317, 6.354, 6.629]]}}, "run_times": ["melt and quench on the learned potential PET-MAD-S 1.6 (with VASP's single points, to correct its pressure), 6 runs (101 to 104 atoms): 5,390 to 8,286 s each on 4 vCPUs (AMD EPYC).", "r²SCAN+rVV10 relaxation in VASP, 6 runs (101 to 104 atoms): 286 to 1,042 s each on 16 vCPUs (AMD EPYC, Intel Xeon).", "r²SCAN response to a field in VASP, 4 runs (101 to 104 atoms): 1,178 to 2,266 s each on 16 vCPUs (AMD EPYC, Intel Xeon).", "r²SCAN response to a field in VASP (again, by damped steps, as the Born charges had missed their sum rule), 2 runs (101 atoms): 1,449 to 2,068 s each on 16 vCPUs (AMD EPYC, Intel Xeon).", "r²SCAN+rVV10 force constants in VASP, 4 runs (101 to 104 atoms): 749 to 894 s each on 16 vCPUs (AMD EPYC).", "r²SCAN+rVV10 elastic constants in VASP, with no result, 2 runs: 980 to 1,114 s each on 16 vCPUs (AMD EPYC).", "HSE06 levels in VASP, 4 runs (101 to 104 atoms): 202 to 273 s each on 16 vCPUs (AMD EPYC).", "r²SCAN optical spectrum in VASP, 4 runs (101 to 104 atoms): 653 to 842 s each on 16 vCPUs (AMD EPYC, Intel Xeon).", "r²SCAN+rVV10 elastic constants in VASP, 4 runs (101 to 104 atoms): 1,085 to 1,480 s each on 16 vCPUs (AMD EPYC, Intel Xeon)."]}